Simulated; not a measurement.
{"formula": "CsPbPuCl6", "space_group": "C2", "property": "Bader charges", "method": {"name": "r²SCAN+U (U = 1 eV on Pu), with Bader's analysis of the density", "program": "our DFT code", "known_error": "In our tests on over 100 crystals, our DFT code's and VASP's mean charges of an element differed by 0.01 e in the median, and by about 0.3 e at most, in perchlorates, where our DFT code's match a calculation with all the electrons."}, "notes": ["A Bader charge is not an oxidation state: in a salt it's usually smaller, and in an alloy it also counts how the atoms share the space.", "Our own script averages the atoms' charges, and gives any maximum of the density on a bond between two like atoms of a non-metal or metalloid to those atoms.", "The values leave out spin–orbit coupling.", "The remaining notes are on the crystal's structure and ground state.", "The crystal's structure is within 0.1 Å of space group P312.", "An order of f orbitals can distort a crystal far more here than it really does.", "With spin–orbit coupling a gap in r²SCAN+U is usually too narrow, so it needn't be nearer the real one than the gap without.", "r²SCAN+U can choose the wrong magnetic order, or give one to a crystal that really has none."], "caution": "The crystal's structure or ground state is in some doubt; see the notes after the results.", "values": {"mean_charges_e": {"Cs": 0.91, "Pb": 1.35, "Pu": 2.07, "Cl": -0.72}, "mean_basin_volumes_Å3": {"Cs": 40.5, "Pb": 24.7, "Pu": 20.7, "Cl": 36.3}}, "structure": {"cell": {"a": 7.443, "b": 12.913, "c": 7.409, "beta": 90.25}, "sites": [["Cs", "2a", 0, 0, 0], ["Pb", "2b", 0, 0.3333, 0.5], ["Pu", "2b", 0, 0.6662, 0.5], ["Cl", "4c", 0.1298, 0.5089, 0.2919], ["Cl", "4c", 0.1738, 0.8084, 0.2896], ["Cl", "4c", 0.1972, 0.1854, 0.2864]], "relaxed_in": "r²SCAN+U (U = 1 eV on Pu)", "starting_structure": "a calculated one from the Alexandria database"}, "ground_state": {"method": "r²SCAN+U", "program": "our DFT code", "energy_above_hull_meV_per_atom": 22, "magnetic_order": "ferromagnetic", "kind_of_order_is_decided_in_this_method": false}, "notes_on_the_results": {"notes": ["The basins leave out 15% of the cell, where the density is under 0.001 electrons per bohr³.", "The remaining notes are on the crystal's structure and ground state.", "The ground state's moments on plutonium are the spins alone, without the orbital moments that spin–orbit coupling brings. The real moments on plutonium, and their order, may be quite different, or they may vanish.", "The magnetic order is undecided, since the lowest states are too close to rank with confidence. The spins lie 7.4 Å or more apart and hardly couple, so they would be paramagnetic at all but the lowest temperatures.", "The starting and relaxed structures are both distorted forms of one more symmetric crystal, but about different axes of it. The given structure, and any values by direction, are those of one domain of that distortion. A mixture of domains, or warmth, could average the distortion out."]}, "run_times": {"this_property": ["Our DFT code, r²SCAN+U single point with Bader charges (9 atoms, 120 k-points, spin-polarised): 91 s on 16 vCPUs (Intel Xeon)."]}}